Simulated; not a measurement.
{"formula": "CuPtTe4", "space_group": "P2/m", "property": "plasma frequency and Fermi velocity", "method": {"name": "r²SCAN+rVV10", "program": "The DFT code and BoltzTraP2 26.3.1", "known_error": "In our tests on 28 metals, its plasma frequencies missed the measured ones by 13% in the median and were mostly too high, most of all in the magnets Fe and FeSn, at 1.7 and 2.6 times the measured."}, "notes": ["BoltzTraP2 interpolated the bands from 2745 irreducible k-points. The sums over the Fermi surface are at 300 K, without spin–orbit coupling. The plasma frequency is Drude's, unscreened. All electrons are taken to have one mean free path λ, which isn't calculated. Correlations that make electrons heavier are left out."], "values": {"plasma_frequency_eV": 3.84, "rms_fermi_velocity_1e5_m_per_s": 5.3, "resistivity_times_mean_free_path_1e-16_ohm_m2": 19.2, "lowest_plasma_frequency_eV": 2.68, "highest_plasma_frequency_eV": 4.82, "resistivity_times_mean_free_path_along_best_axis_1e-16_ohm_m2": 14.1, "resistivity_times_mean_free_path_along_worst_axis_1e-16_ohm_m2": 32.6}, "structure": {"cell": {"a": 6.419, "b": 4.026, "c": 6.884, "beta": 119.07}, "sites": [["Cu", "1a", 0, 0, 0], ["Pt", "1h", 0.5, 0.5, 0.5], ["Te", "2m", 0.4616, 0, 0.2275], ["Te", "2n", 0.0248, 0.5, 0.2828]], "relaxed_in": "r²SCAN+rVV10", "starting_structure": "a calculated one from the Alexandria database"}, "ground_state": {"method": "r²SCAN+rVV10", "program": "dft", "energy_above_hull_meV_per_atom": 76, "magnetic_order": "none"}, "notes_on_the_results": {"notes": ["The plasma frequency is 4.82 eV at 2° from c, 3.71 along b and 2.68 at 2° from the normal to the bc plane, with a root mean square of 3.84. On their own k-mesh, these sums have 0.52 states per eV and atom at the Fermi level.", "The resistivity times λ is 14.1 × 10⁻¹⁶ Ω m² at 5° from c, 18.4 along b and 32.6 at 5° from the normal to the bc plane, with a harmonic mean of 19.2."]}, "run_times": {"this_property": ["r²SCAN+rVV10 single point with band energies, 8 runs (6 atoms, 288 k-points): from 8 s (bands at 145 k-points) to 24 s (bands at 1,372 k-points) on 16 vCPUs (Intel Xeon), summing to 2.0 min.", "BoltzTraP2, band interpolation and Boltzmann transport, 4 runs (6 atoms, 7 bands): from 4 s (145 irreducible k-points) to 40 s (2,745 irreducible k-points) on 4 vCPUs (AMD EPYC), summing to 56 s.", "Together these used 36 vCPU-minutes."]}}